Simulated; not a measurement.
{"formula": "NaVO2(IO3)2·H2O", "space_group": "P2_1", "property": "effective masses", "method": {"name": "r²SCAN+rVV10 without spin–orbit coupling or phonons, as the bare bands' conductivity masses, averaged over each edge's carriers at 300 K", "program": "The DFT code and BoltzTraP2 26.3.1"}, "notes": ["The layers lie in the ab plane.", "A carrier's mass is the harmonic mean over directions.", "The distance to the next band is the least at one k-point, among the states within 0.1 eV of the edge.", "A density-of-states mass gives the effective density of states at 300 K, and can lie under the conductivity mass where a band isn't parabolic.", "Values are capped at 50 mₑ. A heavier mass is only rough, and the interpolation's noise can make it far too light.", "Coordinates of k are in the reciprocal axes of the conventional cell.", "The remaining notes are on the crystal's structure and ground state.", "In a chromate or an alkali metal's vanadate, the gap in r²SCAN+rVV10 can be too wide, as four were by 15 to 23% in our tests."], "caution": "Some of these results are doubtful; see the notes after them.", "values": {"electron_mass_mₑ": 5.0, "electron_masses_by_direction_mₑ": {"along c": 2.9, "along b": 4.0, "normal to the bc plane": "over 50"}, "electron_mass_within_layers_mₑ": 6.7, "electron_density_of_states_mass_mₑ": 9.7, "effective_density_of_conduction_states_at_300_K_per_cm3": 7.6e+20, "conduction_bottom_at": "zone-boundary point k = (0.5, 0.5, −0.5)", "distance_to_the_next_conduction_band_eV": 0.0, "hole_mass_mₑ": 11, "hole_masses_by_direction_mₑ": {"along b": 7.0, "at 5° from [101]": 10, "at 6° from [10−1]": 31}, "hole_mass_within_layers_mₑ": 10, "hole_density_of_states_mass_mₑ": 8.8, "effective_density_of_valence_states_at_300_K_per_cm3": 6.6e+20, "valence_top_at": "zone-boundary point k = (0, 0, 0.5)", "distance_to_the_next_valence_band_eV": 0.04}, "structure": {"cell": {"a": 8.95, "b": 5.05, "c": 9.108, "beta": 111.42}, "sites": [["Na", "2a", 0.0377, 0, 0.3204], ["V", "2a", 0.2731, 0.5226, 0.618], ["H", "2a", 0.1178, 0.7078, 0.0834], ["H", "2a", 0.0308, 0.5224, 0.1634], ["I", "2a", 0.324, 0.9335, 0.9385], ["I", "2a", 0.3729, 0.3537, 0.3113], ["O", "2a", 0.1176, 0.6554, 0.1868], ["O", "2a", 0.1187, 0.7072, 0.5336], ["O", "2a", 0.1227, 0.7998, 0.8806], ["O", "2a", 0.2174, 0.2992, 0.7181], ["O", "2a", 0.2487, 0.1507, 0.1522], ["O", "2a", 0.2558, 0.287, 0.4388], ["O", "2a", 0.3909, 0.7629, 0.7877], ["O", "2a", 0.4242, 0.6938, 0.0888], ["O", "2a", 0.479, 0.5921, 0.5813]], "relaxed_in": "r²SCAN+rVV10", "starting_structure": "a measured one from the Crystallography Open Database"}, "ground_state": {"method": "r²SCAN+rVV10", "program": "dft", "energy_above_hull_meV_per_atom": 0, "magnetic_order": "none"}, "notes_on_the_results": {"notes": ["Electrons, whose edge lies at the zone-boundary point k = (0.5, 0.5, −0.5): 2.89 mₑ along c, 4.02 along b and 370 normal to the bc plane, with a harmonic mean of 5.02. Within the layers the mass runs from 4.02 mₑ along b to 20.6 along a, with a harmonic mean of 6.73. Their density-of-states mass, with all bands and valleys, is 9.72 mₑ. Two bands meet at the edge, to within 5 meV.", "The remaining notes are on the crystal's structure and ground state.", "Its volume ends 6% smaller than in the measured structure from which it began. The calculation leaves out thermal and zero-point expansion."], "on_the_method": {"known_error": "We have no test on bands as narrow as its electrons' and holes', whose masses depend strongly on the functional, and whose real carriers often hop as small polarons."}}, "run_times": {"this_property": ["r²SCAN+rVV10 single point with band energies, 6 runs (30 atoms, 32 k-points): from 15 s (bands at 1 k-point) to 2.0 min (bands at 320 k-points) on 16 vCPUs, summing to 5.1 min.", "BoltzTraP2, band interpolation and Boltzmann transport (30 atoms, 8 bands, 316 irreducible k-points): 5 s on 4 vCPUs (AMD EPYC).", "Together these used 82 vCPU-minutes."]}}